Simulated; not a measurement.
{"formula": "Ba6PdN2", "space_group": "C2/m", "property": "electric field gradients and quadrupole couplings", "method": {"name": "r²SCAN+rVV10", "program": "dft", "known_error": "In our tests on 74 crystals, none a known magnet or with a U, 83 quadrupole couplings lay typically 10% from the measured ones, but small ones can be far off, and in four salts with nearly degenerate d orbitals Fe's Mössbauer splittings were mostly 1.6 to 3 times too large."}, "notes": ["The gradients are for atoms at rest. Vzz is the tensor's principal value of largest size. A coupling is the size of eQVzz/h, for the isotope's tabulated quadrupole moment Q (Stone, IAEA, INDC(NDS)-0833, 2021). A site's number counts its element's sites in the structure's order.", "The gradients are those of the magnetic state, whose order, uneven filling of the orbitals or slight distortion can give a site a gradient or an asymmetry that the structure's symmetry forbids. Where it makes a site's atoms differ, the largest is given. An NQR line leaves out the hyperfine field of that order, which would split it."], "caution": "Some of these results are doubtful; see the notes after them.", "values": {"sites": {"Ba1": {"Vzz_1e21_V_per_m2": -23.2, "asymmetry": 0.13, "isotope": "137Ba", "quadrupole_coupling_size_MHz": 133, "highest_NQR_line_MHz": 66.5}, "Ba2": {"Vzz_1e21_V_per_m2": -16.8, "asymmetry": 0.52, "isotope": "137Ba", "quadrupole_coupling_size_MHz": 96.1, "highest_NQR_line_MHz": 50.2}, "Ba3": {"Vzz_1e21_V_per_m2": -13.3, "asymmetry": 0.39, "isotope": "137Ba", "quadrupole_coupling_size_MHz": 76.0, "highest_NQR_line_MHz": 39.0}, "Pd": {"Vzz_1e21_V_per_m2": null}, "N": {"Vzz_1e21_V_per_m2": 1.11, "asymmetry": 0.48, "Vzz_axis": "along b", "isotope": "14N", "quadrupole_coupling_size_MHz": 0.547, "highest_NQR_line_MHz": 0.476}}}, "structure": {"cell": {"a": 15.244, "b": 4.804, "c": 10.171, "beta": 103.33}, "sites": [["Ba", "4i", 0.1102, 0, 0.736], ["Ba", "4i", 0.1793, 0, 0.3919], ["Ba", "4i", 0.3659, 0, 0.8961], ["Pd", "2a", 0, 0, 0], ["N", "4i", 0.2525, 0, 0.6595]], "relaxed_in": "r²SCAN+rVV10", "starting_structure": "a calculated one from the Alexandria database"}, "ground_state": {"method": "r²SCAN+rVV10", "program": "dft", "energy_above_hull_meV_per_atom": 103, "magnetic_order": "ferromagnetic", "kind_of_order_is_decided_in_this_method": false}, "notes_on_the_results": {"notes": ["In 10²¹ V/m², Vzz comes out as −4.84 (asymmetry 0.84) at Pd. That isn't given as a value, since it's what is left of large parts that cancel, on which our codes have disagreed.", "By Löwdin's projections, N's p orbital along the axis of Vzz holds 1.36 electrons, and the two across it 1.38 each on average. These counts move charge from anions to cations, so they compare only between sites with like neighbours, and to about 0.03 electron. In our tests an imbalance of under 0.2 electron followed the gradient poorly.", "At Ba1, Ba2 and Ba3, a coarser mesh of k-points may change the gradient by up to a quarter, or by 0.04 × 10²¹ V/m² where it is small.", "Where the asymmetry is near 1, Vzz's sign and axis say little.", "The remaining notes are on the crystal's structure and ground state.", "The magnetic order is undecided, since no order with opposed spins was tried. DFT often gives a metal weak moments that the real one lacks, so this one's may not be real."]}, "run_times": {"this_property": ["r²SCAN+rVV10 single point with electric field gradients, 2 runs (9 atoms, spin-polarised): 2.7 min (588 k-points) and 6.0 min (1,152 k-points) on 16 vCPUs (AMD EPYC).", "r²SCAN+rVV10 single point (9 atoms, 288 k-points, spin-polarised): 1.7 min on 16 vCPUs (AMD EPYC).", "Together these used 2.8 vCPU-hours."]}}